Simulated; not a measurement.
{"formula": "La4RhPTe2", "space_group": "P2/m", "property": "plasma frequency and Fermi velocity", "method": {"name": "r²SCAN+rVV10", "program": "The DFT code and BoltzTraP2 26.3.1", "known_error": "In our tests on 28 metals, its plasma frequencies missed the measured ones by 13% in the median and were mostly too high, most of all in the magnets Fe and FeSn, at 1.7 and 2.6 times the measured."}, "notes": ["BoltzTraP2 interpolated the bands from 644 irreducible k-points. The sums over the Fermi surface are at 300 K, without spin–orbit coupling. The plasma frequency is Drude's, unscreened. All electrons are taken to have one mean free path λ, which isn't calculated. Correlations that make electrons heavier are left out."], "structure": {"cell": {"a": 7.534, "b": 4.334, "c": 7.827, "beta": 107.56}, "sites": [["La", "2m", 0.2501, 0, 0.7902], ["La", "2n", 0.2399, 0.5, 0.2171], ["Rh", "1a", 0, 0, 0], ["P", "1e", 0.5, 0.5, 0], ["Te", "1f", 0, 0.5, 0.5], ["Te", "1g", 0.5, 0, 0.5]], "relaxed_in": "r²SCAN+rVV10", "starting_structure": "a calculated one from the Alexandria database"}, "values": {"plasma_frequency_eV": 2.08, "rms_fermi_velocity_1e5_m_per_s": 2.47, "resistivity_times_mean_free_path_1e-16_ohm_m2": 30.2, "lowest_plasma_frequency_eV": 1.48, "highest_plasma_frequency_eV": 2.51, "resistivity_times_mean_free_path_along_best_axis_1e-16_ohm_m2": 21.1, "resistivity_times_mean_free_path_along_worst_axis_1e-16_ohm_m2": 52.5}, "ground_state": {"method": "r²SCAN+rVV10", "program": "dft", "energy_above_hull_meV_per_atom": 64, "magnetic_order": "none"}, "notes_on_the_results": {"notes": ["The plasma frequency is 2.51 eV along b, 2.13 at 15° from [101] and 1.48 at 13° from [10−1], with a root mean square of 2.08. On their own k-mesh, these sums have 0.82 states per eV and atom at the Fermi level.", "The resistivity times λ is 21.1 × 10⁻¹⁶ Ω m² along b, 30.4 at 10° from the normal to the bc plane and 52.5 at 10° from c, with a harmonic mean of 30.2."]}, "run_times": {"this_property": ["r²SCAN+rVV10 single point with band energies, 5 runs (8 atoms, 200 k-points): from 12 s (bands at 320 k-points) to 20 s (bands at 644 k-points) on 16 vCPUs (AMD EPYC), summing to 84 s.", "BoltzTraP2, band interpolation and Boltzmann transport, 3 runs (8 atoms): from 3 s (3 bands, 91 irreducible k-points) to 4 s (4 bands, 644 irreducible k-points) on 4 vCPUs (AMD EPYC), summing to 10 s.", "Together these used 23 vCPU-minutes."]}}